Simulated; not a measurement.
{"formula": "ZnRu2(NH3)6Br7", "space_group": "P2_1/m", "property": "Mössbauer parameters", "of": {"nucleus": "99Ru"}, "method": {"name": "r²SCAN+rVV10", "program": "dft", "known_error": "In our tests its isomer shifts missed 11 measured ones by 0.06 mm/s on average, of a range of 1.9."}, "notes": ["The parameters are for atoms at rest. Velocities are for the γ ray of 89.4 keV. The coupling is eQVzz, for the excited level's tabulated quadrupole moment Q of +231 mb (Stone, IAEA, INDC(NDS)-0833, 2021). A site's number counts its element's sites in the structure's order.", "The hyperfine field rests on the calculated magnetic order, leaves out its orbital and dipolar parts, which can be as large, and isn't given as a value. In our tests on two oxides, with parallel spins, it was 0.9 and 2.9 times the measured one.", "The isomer shift is against Ru metal, from the density at the nucleus by a straight line that is fitted to the measured shifts of 11 sites. Four of those are complex ions, which we calculated in salts of our own choice. We haven't compared this nucleus's calculated couplings with measured ones.", "The gradients are those of the magnetic state, whose order, uneven filling of the orbitals or slight distortion can give a site a gradient or an asymmetry that the structure's symmetry forbids.", "The gradient at Ru depends on how its open d shell is filled, which spin–orbit coupling, left out here, can change. In our tests on four salts of Fe with nearly degenerate d orbitals, the splittings were mostly 1.6 to 3 times too large.", "The remaining notes are on the crystal's structure and ground state.", "Without a U, the gap in r²SCAN+rVV10 of a compound with moments on an open d shell can be several times too narrow.", "r²SCAN+rVV10 can choose the wrong magnetic order, or give one to a crystal that really has none."], "caution": "The crystal's structure or ground state is in some doubt; see the notes after the results.", "values": {"sites": {"Ru1": {"isomer_shift_mm_per_s": -0.66, "quadrupole_coupling_mm_per_s": 0.61, "Vzz_1e21_V_per_m2": 7.85, "asymmetry": 0.51, "Vzz_axis": "at 53° to its shortest bond (to N)", "contact_hyperfine_field_T": null}, "Ru2": {"isomer_shift_mm_per_s": -0.65, "quadrupole_coupling_mm_per_s": 0.65, "Vzz_1e21_V_per_m2": 8.45, "asymmetry": 0.67, "Vzz_axis": "at 62° to its shortest bond (to N)", "contact_hyperfine_field_T": null}}, "mean_isomer_shift_mm_per_s": -0.66}, "structure": {"cell": {"a": 8.979, "b": 10.153, "c": 10.067, "beta": 95.64}, "sites": [["Zn", "2e", 0.2464, 0.25, 0.0115], ["Ru", "2e", 0.6987, 0.25, 0.6444], ["Ru", "2e", 0.8487, 0.25, 0.4056], ["N", "2e", 0.4644, 0.25, 0.6309], ["N", "2e", 0.7175, 0.25, 0.222], ["N", "4f", 0.0123, 0.6044, 0.6647], ["N", "4f", 0.2962, 0.6053, 0.2064], ["H", "2e", 0.4184, 0.25, 0.7199], ["H", "2e", 0.607, 0.25, 0.2386], ["H", "4f", -0.0212, 0.6319, 0.7548], ["H", "4f", 0.0657, 0.516, 0.6794], ["H", "4f", 0.0821, 0.0874, 0.398], ["H", "4f", 0.2023, 0.6128, 0.1407], ["H", "4f", 0.2988, 0.5121, 0.2449], ["H", "4f", 0.266, 0.6687, 0.8343], ["H", "4f", 0.3857, 0.6086, 0.1507], ["H", "4f", 0.423, 0.1693, 0.5797], ["Br", "2e", 0.3317, 0.25, 0.2492], ["Br", "2e", 0.9781, 0.25, 0.0153], ["Br", "2e", 0.9874, 0.25, 0.6406], ["Br", "4f", 0.3156, 0.5637, 0.526], ["Br", "4f", 0.3259, 0.0635, 0.8925]], "relaxed_in": "r²SCAN+rVV10", "starting_structure": "a calculated one from the Materials Project"}, "ground_state": {"method": "r²SCAN+rVV10", "program": "dft", "energy_above_hull_meV_per_atom": 28, "magnetic_order": "ferromagnetic", "kind_of_order_is_decided_in_this_method": false}, "notes_on_the_results": {"notes": ["At Ru1 the calculation gives a contact hyperfine field of −10.5 T, counted as positive along the crystal's net spin moment.", "At Ru2 the calculation gives a contact hyperfine field of −11.0 T, counted as positive along the crystal's net spin moment.", "By Löwdin's projections, Ru1's d orbitals hold 6.96 electrons, and dxy + dx²−y² − (dxz + dyz)/2 − dz² is +0.29, with z along the axis of Vzz; Ru2's d orbitals hold 6.96 electrons, and dxy + dx²−y² − (dxz + dyz)/2 − dz² is +0.28, with z along the axis of Vzz. These counts move charge from anions to cations, so they compare only between sites with like neighbours, and to about 0.03 electron. A positive imbalance makes Vzz more positive, but uneven p orbitals, which aren't counted, often outweigh it.", "The remaining notes are on the crystal's structure and ground state.", "The magnetic order is undecided, since the lowest states are too close to rank with confidence.", "The ground state leaves out spin–orbit coupling, which is strong on Ru, and can change or remove the moments, and with them the order and any gap."]}, "run_times": {"this_property": ["r²SCAN+rVV10 single point with electric field gradients (68 atoms, 54 k-points, spin-polarised): 2.9 min on 16 vCPUs (Intel Xeon).", "r²SCAN+rVV10 single point (68 atoms, 54 k-points, spin-polarised): 3.7 min on 16 vCPUs (Intel Xeon).", "Together these used 1.7 vCPU-hours."]}}